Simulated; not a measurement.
{"formula": "Ba2NdCu2NbO8", "space_group": "P4/mmm", "property": "relaxed structure and formation energy", "method": {"name": "r²SCAN+U (U = 3 eV on Cu)", "program": "our DFT code", "known_error": "On oxides, oxysalts and halides of mono- and divalent Cu in our tests, each left out of the fit of its elements' energies, it missed measured formation enthalpies by 0.02 eV per atom on average. Its competing phases and elements may have used one too. Put on one zero, their energies agreed within 0.13 meV per atom in nine of ten, but about one magnetic run in fifty ended in another state."}, "notes": ["A learned potential took the relaxation's first steps, and DFT finished it. No distortion of lower symmetry was looked for, except any that an order of spins or orbitals brings, so the crystal may be unstable against one.", "The hull is built from a list of measured and predicted phases of these elements, in the same method. Most of those were relaxed by a learned potential and then loosely by DFT, which in a few left the potential's cell as it was.", "The energies of the metals with a U, and of O₂, F₂ and Cl₂, each have a shift that is fitted to measured formation enthalpies.", "A label such as O1 counts that element's sites, in the structure's order.", "Our list of phases has no other structure of this formula, so none was compared.", "Nd is calculated as trivalent, with its 4f electrons held in the core, so their moment and levels are left out. Its PAW file is pslibrary's, regenerated with an added f projector that was set by agreement with VASP.", "Holding 4f in the core leaves false steps in formation energy from one lanthanide to the next. In our tests against measurement, and relative to La₂O₃, the sesquioxides in plain r²SCAN are bound too weakly by 0.4 eV for each Pr, 0.25 for Nd and 0.1 for Sm, and too strongly by up to 0.1 for Tb to Er and 0.2 for Tm. Gd's and Lu's, with 4f in the valence, are 0.15 and 0.2 too weak on that scale. The steps are smaller in alloys. The energy above the hull mostly cancels these steps. A frozen 4f shell overstates the lanthanides' contraction. In our r²SCAN tests against measured cells, insulators' volumes were typically 2% too large with Pr or Nd and 1 to 2% too small with Dy to Tm, against 0.5% too large with Y, La or Lu.", "Its gap is called direct or indirect in the zone of the magnetic cell, which is twice as large as the crystal's primitive cell and folds its bands.", "In our tests on ten oxides and oxychlorides of divalent Cu, the gap in r²SCAN with a U missed measured ones by 0.4 eV on average, and was from 1.0 too narrow to 0.4 too wide.", "r²SCAN+U can choose the wrong magnetic order, or give one to a crystal that really has none."], "caution": "Some of these results are doubtful; see the notes after them.", "values": {"formation_energy_eV_per_atom": -2.664, "energy_above_hull_meV_per_atom": 0, "band_gap_eV": 1.17, "gap_is_direct": false, "least_direct_gap_eV": 1.64, "density_g_per_cm3": 6.76, "volume_Å3_per_atom": 13.46, "magnetic_order_without_4f_moments": "antiferromagnetic", "kind_of_order_is_decided_in_this_method": true, "net_moment_without_4f_moments_μB_per_formula_unit": 0.0, "dimensions_of_bonding": 3, "is_polar": false, "nearest_neighbours_Å": {"Nb–O": 1.96, "Cu–O": 1.99, "Nd–O": 2.5, "Ba–O": 2.83}, "neighbours": {"Ba": "12 O (4 at 2.83, 4 at 2.91 and 4 at 3.07 Å) [BaO₁₂ cuboctahedron]", "Nd": "8 O at 2.50 Å [NdO₈ cube]", "Cu": "5 O (4 at 1.99 and 1 at 2.32 Å) [CuO₅ square pyramid]", "Nb": "6 O (2 at 1.96 and 4 at 1.98 Å) [NbO₆ octahedron]", "O1": "2 Nb at 1.98 Å (180° apart) and 4 Ba at 3.07 Å", "O2": "1 Nb at 1.96 Å, 1 Cu at 2.32 Å (Nb–O–Cu 180°) and 4 Ba at 2.83 Å", "O3": "2 Cu at 1.99 Å (169° apart), 2 Nd at 2.50 Å and 2 Ba at 2.91 Å"}, "shortest_distances_of_other_pairs_Å": {"Nd–Cu": 3.28, "Ba–Cu": 3.41, "Cu–Cu": 3.42, "Ba–Nd": 3.65, "Ba–Nb": 3.65, "Ba–Ba": 3.97, "Nd–Nd": 3.97, "Nb–Nb": 3.97}, "lowest_mixture_of_other_formulas": [{"formula": "Ba3CuNb2O9", "space_group": "C2/m", "share_of_atoms": 0.536, "formation_energy_eV_per_atom": -2.969, "structure_is_from": "our own calculations"}, {"formula": "BaNd2CuO5", "space_group": "P4/mbm", "share_of_atoms": 0.321, "formation_energy_eV_per_atom": -2.938, "structure_is_from": "the Materials Project"}, {"formula": "CuO", "space_group": "C2/c", "share_of_atoms": 0.143, "formation_energy_eV_per_atom": -0.813, "structure_is_from": "the Materials Project"}], "energy_above_that_mixture_meV_per_atom": -13}, "structure": {"cell": {"a": 3.968, "c": 11.973}, "sites": [["Ba", "2g", 0, 0, 0.3047], ["Nd", "1a", 0, 0, 0], ["Cu", "2h", 0.5, 0.5, 0.1426], ["Nb", "1d", 0.5, 0.5, 0.5], ["O", "2e", 0, 0.5, 0.5], ["O", "2h", 0.5, 0.5, 0.3363], ["O", "4i", 0, 0.5, 0.1265]], "relaxed_in": "r²SCAN+U (U = 3 eV on Cu)", "before_relaxation": {"source": "a calculated one from the Materials Project", "space_group": "P4/mmm", "cell": {"a": 4.002, "c": 12.193}, "sites": [["Ba", "2g", 0, 0, 0.3041], ["Nd", "1a", 0, 0, 0], ["Cu", "2h", 0.5, 0.5, 0.1391], ["Nb", "1d", 0.5, 0.5, 0.5], ["O", "2e", 0, 0.5, 0.5], ["O", "2h", 0.5, 0.5, 0.3361], ["O", "4i", 0, 0.5, 0.1246]]}}, "notes_on_the_results": {"notes": ["The formation energy is relative to bcc Ba, double hcp Nd, Cu's fitted energy, bcc Nb and O₂'s fitted energy.", "The relaxed crystal is itself among the listed phases, one from the Materials Project, and the Materials Project or the COD lists a sample in its space group.", "Occupations of the d shells' natural orbitals, out of 1 for each spin, with U = 3 eV on Cu: Cu, majority 1.00 × 3, 0.98 × 2 and minority 1.00 × 3, 0.97, 0.42.", "The electrons with a U may settle in several states, and this is the lowest that a search found in this cell."]}, "run_times": {"relaxation_and_ground_state": ["Our DFT code, r²SCAN+U single point, 8 runs: from 10 s (14 atoms, 144 k-points, light settings) to 27 s (14 atoms, 144 k-points, spin-polarised, light settings) on 4 vCPUs (AMD EPYC), summing to 2.6 min.", "Our DFT code, r²SCAN+U single point, 11 runs (spin-polarised): from 15 s to 22 s (both of those: 28 atoms, 72 k-points, light settings) on 16 vCPUs (AMD EPYC), summing to 3.3 min.", "Our DFT code, r²SCAN+U search for the lowest filling of the orbitals, 2 runs (spin-polarised, light settings): 17 s (28 atoms, 8 k-points) and 2.6 min (14 atoms, 16 k-points) on 4 vCPUs (AMD EPYC).", "Our DFT code, r²SCAN+U relaxation, 2 runs (spin-polarised): 21 s (28 atoms, 32 k-points, 6 steps) and 23 s (14 atoms, 196 k-points, 8 steps) on 16 vCPUs (AMD EPYC).", "Our DFT code, r²SCAN+U single point with band energies, 6 runs (28 atoms, 100 k-points, spin-polarised): from 18 s (bands at 7 k-points) to 27 s (bands at 28 k-points) on 16 vCPUs (AMD EPYC), summing to 2.3 min.", "Together these used 2.0 vCPU-hours."]}}